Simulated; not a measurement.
{"formula": "KCoUN3", "space_group": "P2_1/m", "property": "relaxed structure and formation energy", "method": {"name": "r²SCAN", "program": "dft", "known_error": "On compounds of Pa to Cm in our tests, with or without rVV10, it missed over 50 measured formation enthalpies by 0.07 to 0.08 eV per atom and 147 volumes by 2.2% on average. Its competing phases and elements may have used any of our builds. Put on one zero, their energies agreed within 0.13 meV per atom in nine of ten, but about one magnetic run in fifty ended in another state."}, "notes": ["A learned potential took the relaxation's first steps, and DFT finished it. No distortion of lower symmetry was looked for, except any that an order of spins or orbitals brings, so the crystal may be unstable against one.", "The values with spin–orbit coupling rest on a further run, with no atom moved and the spins started along c. All the others leave it out. With Pa to Cm we haven't tested the coupling's effect on the formation energy against measurement, and it can differ much between functionals and between programs.", "The hull is built from a list of measured and predicted phases of these elements, in the same method. Most of those were relaxed by a learned potential and then loosely by DFT, which in a few left the potential's cell as it was.", "In our tests the cohesive energies of 22 transition metals missed by 0.4 eV per atom on average, and a compound carries its elements' errors in proportion.", "In our tests the cohesive energies of Th to Cm missed by up to 1 eV per atom.", "A label such as N1 counts that element's sites, in the structure's order.", "Our list of phases has no other structure of this formula, so none was compared.", "In our tests against measurement, r²SCAN bound U₂N₃ too strongly, by 0.12 to 0.15 eV per atom, though it had UN's formation energy right.", "Uranium has no stable isotope, so this crystal is radioactive.", "Its gap is called direct or indirect in the zone of the magnetic cell, which is twice as large as the crystal's primitive cell and folds its bands.", "r²SCAN can choose the wrong magnetic order, or give one to a crystal that really has none.", "r²SCAN puts the magnetic metals Cr, Fe and Co too low in energy beside many of their compounds, so this crystal's energy above the hull may be too high."], "caution": "Some of these results are doubtful; see the notes after them.", "values": {"formation_energy_eV_per_atom": -0.778, "energy_above_hull_meV_per_atom": 79, "cohesive_energy_eV_per_atom": 5.01, "band_gap_eV": 0.36, "gap_is_direct": false, "least_direct_gap_eV": 0.4, "density_g_per_cm3": 6.18, "volume_Å3_per_atom": 16.93, "magnetic_order": "antiferromagnetic", "kind_of_order_is_decided_in_this_method": true, "net_moment_μB_per_formula_unit": 0.0, "formation_energy_with_spin_orbit_eV_per_atom": -0.809, "band_gap_with_spin_orbit_eV": 0.31, "dimensions_of_bonding": 3, "is_polar": false, "nearest_neighbours_Å": {"Co–N": 1.88, "U–N": 2.16, "K–N": 2.91}, "neighbours": {"K": "7 N at 2.91 to 3.23 Å [1 more N at 3.58 Å]", "Co": "4 N (1 at 1.88, 2 at 1.92 and 1 at 1.96 Å), 2 Co at 2.42 Å and 2 U at 2.92 Å", "U": "6 N at 2.16 to 2.27 Å, 2 Co at 2.92 Å and 4 U (2 at 3.49 and 2 at 3.51 Å) [UN₆ octahedron, angles 75 to 107°]", "N1": "1 Co at 1.96 Å, 2 U at 2.16 Å and 3 K (1 at 2.91 and 2 at 3.20 Å)", "N2": "3 U (2 at 2.24 and 1 at 2.25 Å) and 2 K at 3.03 Å", "N3": "3 Co (1 at 1.88 and 2 at 1.92 Å), 1 U at 2.27 Å and 2 K at 3.23 Å"}, "shortest_distances_of_other_pairs_Å": {"K–Co": 3.28, "K–K": 3.49, "K–U": 3.81}, "lowest_mixture_of_other_formulas": [{"formula": "KUN2", "space_group": "R-3m", "share_of_atoms": 0.333, "formation_energy_eV_per_atom": -1.244, "structure_is_from": "our own calculations"}, {"formula": "KN2", "space_group": "C2/m", "share_of_atoms": 0.25, "formation_energy_eV_per_atom": -0.21, "structure_is_from": "Alexandria"}, {"formula": "UN2", "space_group": "Fm-3m", "share_of_atoms": 0.25, "formation_energy_eV_per_atom": -1.558, "structure_is_from": "the Materials Project"}, {"formula": "Co", "share_of_atoms": 0.167}], "energy_above_that_mixture_meV_per_atom": 79}, "structure": {"cell": {"a": 7.637, "b": 3.485, "c": 7.941, "beta": 106.06}, "sites": [["K", "2e", 0.2008, 0.25, 0.2315], ["Co", "2e", 0.0732, 0.25, 0.6002], ["U", "2e", 0.6708, 0.25, 0.1541], ["N", "2e", 0.1653, 0.25, 0.857], ["N", "2e", 0.5185, 0.25, 0.8679], ["N", "2e", 0.8404, 0.25, 0.4388]], "relaxed_in": "r²SCAN", "before_relaxation": {"source": "a calculated one from the Alexandria database", "space_group": "P2_1/m", "cell": {"a": 7.724, "b": 3.505, "c": 7.986, "beta": 106.46}, "sites": [["K", "2e", 0.1993, 0.25, 0.2279], ["Co", "2e", 0.0653, 0.25, 0.6019], ["U", "2e", 0.6691, 0.25, 0.1553], ["N", "2e", 0.165, 0.25, 0.8515], ["N", "2e", 0.5208, 0.25, 0.8699], ["N", "2e", 0.847, 0.25, 0.4296]]}}, "notes_on_the_results": {"notes": ["Through its 4 N, Co shares edges with 2 Co and 2 U, and corners with 2 Co (Co–N–Co 131°) and 1 U. Through its 6 N, U shares edges with 2 Co and 4 U, and a corner with 1 Co. That count leaves out K.", "The formation energy is relative to bcc K, ferromagnetic fcc Co (lower in r²SCAN than its usual form), α-U and N₂ molecules.", "In its magnetic order, a distortion shifts atoms by up to 0.01 Å, which is averaged out in the structure that is given. Before that averaging, Co has 4 N at 1.88 to 1.96 Å.", "Spin–orbit coupling changes the gap by at most a third, and on average narrows the direct gaps by under a third of the least one, so the bands are taken not to be inverted by it.", "Without a U, the gap in r²SCAN of a compound with moments on an open d shell can be several times too narrow."]}, "run_times": {"relaxation_and_ground_state": ["The learned potential PET-OMat, first guess at the structure, which DFT may not use (12 atoms): 7 s on 4 vCPUs (Intel Xeon).", "r²SCAN single point, 10 runs (12 atoms): from 14 s (90 k-points, light settings) to 63 s (90 k-points, spin-polarised, light settings) on 4 vCPUs (Intel Xeon), summing to 5.2 min.", "r²SCAN single point, 28 runs (spin-polarised): from 11 s (12 atoms, 192 k-points, light settings) to 68 s (24 atoms, 96 k-points, light settings) on 16 vCPUs (Intel Xeon), summing to 15 min.", "r²SCAN relaxation, 6 runs (spin-polarised): from 2.1 min (12 atoms, 100 k-points, 7 steps) to 9.0 min (24 atoms, 90 k-points, 10 steps) on 16 vCPUs (Intel Xeon), summing to 28 min.", "r²SCAN single point with band energies, 3 runs (24 atoms, spin-polarised): from 30 s (36 k-points, bands at 17 k-points) to 1.7 min (96 k-points, bands at 191 k-points) on 16 vCPUs (Intel Xeon), summing to 3.2 min.", "r²SCAN+SOC single point with band energies, 2 runs (24 atoms, 36 k-points): 75 s (with a search for the band edges over many further k-points) and 77 s (bands at 17 k-points) on 16 vCPUs (Intel Xeon).", "Together these used 14 vCPU-hours."]}}